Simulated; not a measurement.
{"formula": "Ti7Cl16", "space_group": "P2_1/c", "property": "a calculation that gave no result", "of": {"calculation": "a fit to the energies of spin orders", "settings": {"transition": "Curie"}}, "method": {"name": "a fit to the energies of spin orders, for the crystal as relaxed in r²SCAN+U (U = 1.4 eV on Ti)", "program": "The DFT code for the ground state"}, "notes": ["The remaining notes are on the crystal's structure and ground state.", "In our tests on five chlorides and bromides, the gap in r²SCAN with a U was up to 1.5 eV too narrow.", "r²SCAN+U can choose the wrong magnetic order, or give one to a crystal that really has none.", "With a U, an order of the d orbitals can distort a crystal far more than it really does."], "caution": "Some of these results are doubtful; see the notes after them.", "structure": {"cell": {"a": 7.342, "b": 14.758, "c": 12.471, "beta": 124.21}, "sites": [["Ti", "2a", 0, 0, 0], ["Ti", "4e", 0.0084, 0.1295, 0.7407], ["Ti", "4e", 0.01, 0.2412, 0.51], ["Ti", "4e", 0.4973, 0.6273, 0.7512], ["Cl", "4e", 0.223, 0.1304, 0.9899], ["Cl", "4e", 0.2268, 0.7481, 0.7388], ["Cl", "4e", 0.2305, 0.5097, 0.7467], ["Cl", "4e", 0.2317, 0.63, 0.4993], ["Cl", "4e", 0.2317, 0.6297, 0.9922], ["Cl", "4e", 0.2524, 0.2486, 0.2502], ["Cl", "4e", 0.2601, 0.1349, 0.509], ["Cl", "4e", 0.2647, 0.0152, 0.7634]], "relaxed_in": "r²SCAN+U (U = 1.4 eV on Ti)", "starting_structure": "a measured one from the Crystallography Open Database"}, "ground_state": {"method": "r²SCAN+U", "program": "dft", "energy_above_hull_meV_per_atom": 13, "magnetic_order": "ferrimagnetic", "kind_of_order_is_decided_in_this_method": false}, "notes_on_the_results": {"notes": ["Those differ slightly, which adds to the error of any difference between the runs, and can by itself fail a check.", "The calculation in r²SCAN+U (U = 1.4 eV on Ti) gave no ordering temperature. The couplings were to be fitted to the energies of collinear orders. 12 runs were made, in cells of up to 92 atoms, of which 5 are left out, for moments that changed their sizes or directions. The k-meshes have 8 to 16 points. That leaves too few to fix the couplings, so there are no values. Spins that turn over or change size with their order don't follow a Heisenberg model.", "The remaining notes are on the crystal's structure and ground state.", "Its volume ends 13% larger than in the measured structure from which it began, which is beyond the usual error.", "The crystal's relaxation began in space group Pnnm with 46 atoms in the primitive cell, and didn't keep that symmetry.", "The magnetic order is undecided, since the lowest states are too close to rank with confidence."]}, "run_times": {"this_calculation": ["r²SCAN+U single point, 7 runs (spin-polarised): from 31 s (46 atoms, 16 k-points) to 88 s (92 atoms, 8 k-points) on 16 vCPUs (AMD EPYC), summing to 7.3 min.", "r²SCAN+U single point, 5 runs (spin-polarised): from 4.0 min to 35 min (both of those: 46 atoms, 16 k-points) on 16 vCPUs (AMD EPYC), summing to 94 min.", "r²SCAN+U single point, with its SCF unconverged (46 atoms, 16 k-points, spin-polarised): 5.7 min on 16 vCPUs (AMD EPYC).", "Together these used 29 vCPU-hours."]}}